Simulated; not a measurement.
{"formula": "KI", "space_group": "Fm-3m", "property": "the optical frequencies, with the atoms that move in each", "method": {"name": "lattice dynamics at Γ, starting from the crystal as relaxed in PBE", "program": "our DFT code", "run_in": "PBE", "as_run": ["Our DFT code calculated the vibrations at Γ by perturbation theory in PBE, for the relaxed crystal."], "in_general": "The harmonic frequencies at the zone centre of the primitive cell are calculated in the ground state's own method and magnetic order, for a metal or an insulator. They leave out the longitudinal shift, anharmonicity and the rest of the zone, so they can't show that a crystal is stable. Against 15 or more crystals' measurements, r²SCAN's and HSE06's highest frequency was typically 2 or 3% off, more if soft. Our DFT code gives the force constants, or VASP the forces on displaced atoms, from which our own scripts take them. The scripts impose the crystal's symmetry and the acoustic sum rule, and find the modes."}, "notes": ["Our DFT code calculated the vibrations at Γ by perturbation theory in PBE, for the relaxed crystal."], "values": {"lowest_optical_vibration_at_Γ_in_cm⁻¹": 88, "highest_vibration_at_Γ_without_the_longitudinal_shift_in_cm⁻¹": 88}, "structure": {"cell": {"a": 7.182}, "sites": [["K", "4a", 0, 0, 0], ["I", "4b", 0.5, 0.5, 0.5]], "relaxed_in": "PBE", "starting_structure": "a measured one from the Crystallography Open Database"}, "notes_on_the_results": {"notes": ["Optical vibrations at Γ in cm⁻¹: 88 (×3). Its kinetic energy is 76% K and 24% I. In a polar crystal these are the transverse frequencies.", "Each element's frequency in cm⁻¹, if one of its atoms moved in every primitive cell, all in step, with the other atoms held, as a root mean square over sites and directions: K 77 and I 43. The root mean square of all the frequencies at Γ, with the three acoustic ones as zero, is 62 cm⁻¹."]}, "run_times": {"this_calculation": ["Our DFT code, PBE DFPT Γ-point phonons with their ground state (2 atoms, 5×5×5 k-mesh): 5 s on 4 vCPUs (Intel Xeon)."]}}